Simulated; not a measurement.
{"formula": "Rb2HgZr3O8", "space_group": "R3m", "property": "band gap", "method": {"name": "HSE06, without phonons or spin–orbit coupling, but for the values that name the coupling", "program": "dft", "known_error": "In our tests on 150 semiconductors to which it gave 1 to 4 eV, HSE06 missed the measured gap by 0.3 eV on average, and was up to about 1 eV too narrow in ionic ones."}, "notes": ["The change that spin–orbit coupling makes to the gap is from HSE06 made self-consistent with it.", "In our tests on 16 gaps under 4 eV, HSE06 with the coupling was 0.2 eV narrower than measured on average, and it can be 1 eV narrower in an ionic crystal.", "Coordinates of k are in the reciprocal axes of the conventional cell."], "values": {"band_gap_eV": 3.91, "gap_type": "indirect, but nearly direct", "valence_top_at": "zone-boundary point k = (0, 0, 1.5)", "conduction_bottom_at": "Γ", "least_direct_gap_eV": 3.94, "least_direct_gap_at": "Γ", "band_gap_with_spin_orbit_eV": 3.84, "least_direct_gap_with_spin_orbit_eV": 3.86}, "structure": {"cell": {"a": 6.575, "c": 20.355}, "sites": [["Rb", "3a", 0, 0, 0], ["Rb", "3a", 0, 0, 0.3609], ["Hg", "3a", 0, 0, 0.5581], ["Zr", "9b", 0.1688, 0.8312, 0.8308], ["O", "3a", 0, 0, 0.2191], ["O", "3a", 0, 0, 0.7823], ["O", "9b", 0.1504, 0.8496, 0.1158], ["O", "9b", 0.1882, 0.8118, 0.5557]], "relaxed_in": "r²SCAN", "starting_structure": "a calculated one from the Alexandria database"}, "ground_state": {"method": "r²SCAN", "program": "dft", "energy_above_hull_meV_per_atom": 83, "band_gap_eV": 2.86, "band_gap_with_spin_orbit_eV": 2.77, "magnetic_order": "none"}, "run_times": {"this_property": ["HSE06 single point with band energies, 2 runs (14 atoms): 23 s (16 k-points, bands at 1 k-point) and 40 s (50 k-points, bands at 2 k-points) on 16 vCPUs (Intel Xeon).", "HSE06+SOC single point with band energies (14 atoms, 16 k-points, bands at 1 k-point): 39 s on 16 vCPUs (AMD EPYC).", "Together these used 27 vCPU-minutes."]}}